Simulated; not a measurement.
{"property": "how strain changes a point defect's energies", "host": "fcc Au", "formula": "Au", "defect": "Cd on a site of Au", "symbol": "Cd_Au", "method": "Plane-wave PAW DFT, in a supercell of 108 sites with 6×6×6 k-points, Methfessel–Paxton smearing of 0.2 eV and the defect's own symmetry, at 0 K and without vibrations, dispersion or spin–orbit coupling. It started on that site and was rattled and relaxed, and no other site was searched. PBEsol relaxed the atoms to 0.005 eV/Å without strain, and to 0.01 at each strain of the series. r²SCAN and RPBE each moved the atoms again, without strain. Each method has its own lattice and elastic constants, and its cutoff's middle is 390 eV in PBEsol, 450 eV in r²SCAN and 390 eV in RPBE. Each relaxed cell was searched for lower electronic states of that symmetry. A strained one starts from the unstrained structure and magnetic order, so another form may come lower under strain. Dipoles come from the stress less the perfect supercell's, averaged over the defect's own symmetry.", "known_error": "On about 4×4×4 k-points the main method (PBEsol, or RPBE in Fe, Co and Ni) missed 63 measured volumes of solutes and vacancies in elemental metals by just over 25% of their mean size on average, with every clear sign right, which narrowly fails a mark that was set beforehand. It was worst in iron and for both vacancies that were checked, whose contractions came out about twice the measured ones. No compound was checked. The series' departures from straight lines depend on the k-mesh, and are unsure.", "definitions": "Strain and stress are positive in tension. The conventional cell's a lies along x and its b in the plane of x and y, and tensors are listed as xx, yy, zz, yz, xz and xy. The elastic dipole is minus the formation energy's slope in the strain, with the atoms' chemical potentials fixed. The relaxation volume is that energy's slope in the pressure, where 1 Å³ is 6.24 meV/GPa. It's the crystal's change of volume at a fixed number of sites. An atom's listed neighbours are only its nearest, and may leave out bonds that are over about a tenth longer. Under biaxial strain the crystal is a film on the named plane with a free face, and under uniaxial stress a bar along the named direction with free sides, both by linear elasticity.", "notes": [], "host_crystal": {"space_group": "Fm-3m", "a_b_c_Å": {"PBEsol": [4.083, 4.083, 4.083], "r²SCAN": [4.124, 4.124, 4.124], "RPBE": [4.198, 4.198, 4.198]}, "volume_per_atom_Å3": {"PBEsol": 17.01, "r²SCAN": 17.54, "RPBE": 18.5}, "bulk_modulus_GPa": {"PBEsol": 175, "r²SCAN": 154, "RPBE": 121}, "elastic_constants_in_PBEsol_GPa": {"C11": 193, "C12": 166, "C44": 34}}, "structure_in_PBEsol": {"point_group_within_0.04_Å": "m-3m", "in_words": "One Cd has 12 Au at 2.89 Å, and lies on a site of Au, which in the perfect crystal has 12 neighbours at a mean 2.89 Å.", "nearest_atoms_Å": ["Cd 0.00 0.00 0.00", "Au 2.05 2.05 0.00", "Au 2.05 0.00 2.05", "Au 2.05 0.00 -2.05", "Au -2.05 2.05 0.00", "Au -2.05 -2.05 0.00", "Au 0.00 -2.05 -2.05", "Au -2.05 0.00 2.05", "Au 0.00 2.05 2.05", "Au 0.00 -2.05 2.05", "Au 2.05 -2.05 0.00", "Au -2.05 0.00 -2.05", "Au 0.00 2.05 -2.05"]}, "Bader_charges_and_volumes_in_PBEsol": "Cd +0.64 e and 14.4 Å³", "elastic_dipole_eV": {"PBEsol": [2.0, 2.0, 2.0, 0.0, 0.0, 0.0], "r²SCAN": [1.7, 1.7, 1.7, 0.0, 0.0, 0.0], "RPBE": [1.8, 1.8, 1.8, 0.0, 0.0, 0.0]}, "relaxation_volume_Å3": {"PBEsol": 1.8, "r²SCAN": 1.8, "RPBE": 2.4}, "slopes_of_the_formation_energy": {"meV_per_%_of_biaxial_strain": {"(1 1 1)": {"PBEsol": -12, "r²SCAN": -9, "RPBE": -10}}, "meV_per_%_of_strain_under_uniaxial_stress": {"[1 0 0]": {"PBEsol": -1, "r²SCAN": -1, "RPBE": -1}}}, "agreement_of_the_methods": "Each of the defect's volumes and slopes has 3 methods. Of the 2 that aren't close to zero, they agree on every sign, and their range is a median 26% of the largest size.", "series_in_PBEsol": {"hydrostatic_pressure": {"volume_change_%": [-1.5, 0.0, 1.5], "pressure_GPa": [2.75, 0.0, -2.5], "defect": {"change_in_formation_energy_meV": [30, 0, -30], "mean_distance_from_Cd_to_its_12_nearest_Au_Å": [2.879, 2.893, 2.907]}}, "biaxial_strain_on_(1 1 1)": {"strain_%": [-2.0, -1.0, 0.0, 1.0, 2.0], "stress_GPa": [-4.1, -1.83, 0.0, 1.45, 2.59], "volume_change_per_unit_strain": 0.62, "defect": {"change_in_formation_energy_meV": [17, 2, 0, -22, -32], "mean_distance_from_Cd_to_its_12_nearest_Au_Å": [2.881, 2.887, 2.893, 2.899, 2.905]}}, "uniaxial_stress_along_[1 0 0]": {"strain_%": [-1.0, 0.0, 1.0], "stress_GPa": [-0.35, 0.0, 0.42], "volume_change_per_unit_strain": 0.07, "defect": {"change_in_formation_energy_meV": [-1, 0, -3], "mean_distance_from_Cd_to_its_12_nearest_Au_Å": [2.892, 2.893, 2.894]}}}, "run_times": ["PBEsol relaxation, in the DFT code (108 atoms): 37 s on 32 vCPUs (AMD EPYC).", "PBEsol relaxation and search for lower states of the perfect supercell, in the DFT code (108 atoms): 96 s on 32 vCPUs (Intel Xeon).", "PBEsol relaxation and search for lower states, in the DFT code (108 atoms): 333 s on 32 vCPUs (Intel Xeon).", "PBEsol relaxations and searches for lower states under strain of the perfect supercell, in the DFT code, 3 runs (108 atoms): 174 to 736 s each on 32 vCPUs (AMD EPYC).", "PBEsol relaxations and searches for lower states under strain, in the DFT code, 3 runs (108 atoms): 373 to 778 s each on 32 vCPUs (AMD EPYC, Intel Xeon).", "r²SCAN relaxation and search for lower states of the perfect supercell, in the DFT code (108 atoms): 199 s on 32 vCPUs (AMD EPYC).", "r²SCAN relaxation and search for lower states, in the DFT code (108 atoms): 279 s on 32 vCPUs (AMD EPYC).", "RPBE relaxation and search for lower states of the perfect supercell, in the DFT code (108 atoms): 80 s on 32 vCPUs (AMD EPYC).", "RPBE relaxation and search for lower states, in the DFT code (108 atoms): 109 s on 32 vCPUs (AMD EPYC)."]}